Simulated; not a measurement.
{"formula": "PrPt5", "space_group": "P6/mmm", "property": "electric field gradients and quadrupole couplings", "method": {"name": "r²SCAN", "program": "our DFT code", "known_error": "These runs use's own PAW data, which differ from the ground state's."}, "notes": ["The gradients are for atoms at rest. Vzz is the tensor's principal value of largest size. A site's number counts its element's sites in the structure's order.", "Spin–orbit coupling is left out, which can move the gradients at and beside Pt. In our tests it moved some heavy elements' by next to nothing, and Bi's in Bi₂Se₃ by over half.", "In our tests on five metals of lanthanides with 4f in the core, each relaxed in both codes, our DFT code's and VASP's gradients at atoms other than the lanthanide and Pt differed by up to a quarter, and small ones and their asymmetries by more.", "The remaining notes are on the crystal's structure and ground state.", "Pr is calculated as trivalent, with its 4f electrons held in the core, so their moment and levels are left out. Its PAW file is pslibrary's, regenerated with an added f projector that was set by agreement with VASP.", "The ground state's values with spin–orbit coupling are our DFT code's without it, plus the changes that VASP finds in r²SCAN, since our DFT code can't add it with our PAW files that hold 4f electrons in the core."], "caution": "Some of these results are doubtful; see the notes after them.", "values": {"sites": {"Pr": {"Vzz_1e21_V_per_m2": null}, "Pt1": {"Vzz_1e21_V_per_m2": -14.6, "asymmetry": 0.0, "Vzz_axis": "along c"}, "Pt2": {"Vzz_1e21_V_per_m2": 16.4, "asymmetry": 0.99}}}, "structure": {"cell": {"a": 5.395, "c": 4.41}, "sites": [["Pr", "1a", 0, 0, 0], ["Pt", "2c", "1/3", "2/3", 0], ["Pt", "3g", 0.5, 0, 0.5]], "relaxed_in": "r²SCAN", "starting_structure": "a measured one from the Crystallography Open Database"}, "ground_state": {"method": "r²SCAN", "program": "our DFT code", "energy_above_hull_meV_per_atom": 0, "magnetic_order_without_4f_moments": "none"}, "notes_on_the_results": {"notes": ["In 10²¹ V/m², Vzz comes out as +16.6 (asymmetry 0.00) at Pr. That isn't given as a value, since the 4f electrons are frozen as a round shell, which leaves out their own gradient.", "By Löwdin's projections in our DFT code, Pt1's d orbitals hold 8.99 electrons, and dxy + dx²−y² − (dxz + dyz)/2 − dz² is +0.23, with z along the axis of Vzz; Pt2's d orbitals hold 8.95 electrons, and dxy + dx²−y² − (dxz + dyz)/2 − dz² is −0.19, with z along the axis of Vzz. These counts move charge from anions to cations, so they compare only between sites with like neighbours, and to about 0.03 electron. A positive imbalance makes Vzz more positive, but uneven p orbitals, which aren't counted, often outweigh it.", "The gradient at Pt1 and Pt2 is what is left of large parts that cancel.", "We haven't compared a gradient at Pt1 and Pt2 with measurement, so the known error doesn't cover it.", "Where the asymmetry is near 1, Vzz's sign and axis say little."]}, "run_times": {"this_property": ["Our DFT code, r²SCAN single point with electric field gradients (6 atoms, 4,275 k-points): 50 s on 4 vCPUs (Intel Xeon).", "Our DFT code, r²SCAN single point with electric field gradients on a coarser k-mesh as a check (6 atoms, 2,160 k-points): 44 s on 4 vCPUs (Intel Xeon).", "Our DFT code, r²SCAN single point (6 atoms, 891 k-points): 13 s on 4 vCPUs (AMD EPYC).", "Together these used 7.1 vCPU-minutes."]}}